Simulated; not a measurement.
{"formula": "Y3CrB7", "space_group": "Cmcm", "property": "relaxed structure and formation energy", "method": {"name": "r²SCAN", "program": "dft", "known_error": "On magnetic metals in our tests, it missed measured formation enthalpies by 0.08 eV per atom and volumes by 2% on average. Its competing phases and elements may have used any of our builds. Put on one zero, their energies agreed within 0.13 meV per atom in nine of ten, but about one magnetic run in fifty ended in another state."}, "notes": ["A learned potential took the relaxation's first steps, and DFT finished it. No distortion of lower symmetry was looked for, except any that an order of spins or orbitals brings, so the crystal may be unstable against one.", "The hull is built from a list of measured and predicted phases of these elements, in the same method. Most of those were relaxed by a learned potential and then loosely by DFT, which in a few left the potential's cell as it was.", "In our tests the cohesive energies of 22 transition metals missed by 0.4 eV per atom on average, and a compound carries its elements' errors in proportion.", "The states at the Fermi level are averaged over about 0.1 eV.", "A label such as Y1 counts that element's sites, in the structure's order.", "Our list of phases has no other structure of this formula, so none was compared.", "r²SCAN puts the magnetic metals Cr, Fe and Co too low in energy beside many of their compounds, so one that has been made can seem unstable, most of all where that element is among its competing phases. In our tests, the formation energies of CoSb, Co₂P, Zr₂Co, HfCo₂, FeGe, FeSi and Cr₃Si lay about 0.1 to 0.2 eV per atom above measured ones, but those of Pt's alloys with Cr or Fe (CrPt₃, FePt, FePt₃ and Fe₃Pt) lay about as far below.", "r²SCAN can give a metal moments that are too large, or that the real one lacks, and can choose the wrong order."], "values": {"formation_energy_eV_per_atom": -0.64, "energy_above_hull_meV_per_atom": 0, "cohesive_energy_eV_per_atom": 6.02, "band_gap_eV": 0.0, "states_at_fermi_level_per_eV_per_atom": 0.18, "unenhanced_sommerfeld_coefficient_mJ_per_K2_per_mol_of_atoms": 0.43, "density_g_per_cm3": 5.12, "volume_Å3_per_atom": 11.64, "magnetic_order": "antiferromagnetic", "kind_of_order_is_decided_in_this_method": true, "net_moment_μB_per_formula_unit": 0.0, "dimensions_of_bonding": 3, "is_polar": false, "nearest_neighbours_Å": {"B–B": 1.74, "Cr–B": 2.28, "Y–B": 2.63}, "neighbours": {"Y1": "10 B (4 at 2.64, 4 at 2.68 and 2 at 2.69 Å), 1 Cr at 2.99 Å and 8 Y (6 at 3.46 and 2 at 3.62 Å) [1 more B at 3.44 Å]", "Y2": "11 B at 2.63 to 2.73 Å, 2 Cr at 3.02 and 3.08 Å and 7 Y at 3.46 to 3.62 Å", "Cr": "10 B (2 at 2.28, 4 at 2.30 and 4 at 2.31 Å) and 5 Y (1 at 2.99, 2 at 3.02 and 2 at 3.08 Å)", "B1": "2 B at 1.74 Å (112° apart), 2 Cr at 2.28 Å and 4 Y at 2.68 Å", "B2": "3 B (1 at 1.88 and 2 at 1.98 Å) and 6 Y at 2.67 to 2.73 Å", "B3 and B4": "3 B at 1.74 to 1.93 Å, 2 Cr at 2.30 to 2.31 Å and 4 Y at 2.63 to 2.67 Å"}, "shortest_distances_of_other_pairs_Å": {"Cr–Cr": 3.46}, "lowest_mixture_of_other_formulas": [{"formula": "YCrB4", "space_group": "Pbam", "share_of_atoms": 0.545, "formation_energy_eV_per_atom": -0.701, "structure_is_from": "the Materials Project"}, {"formula": "YB2", "space_group": "P6/mmm", "share_of_atoms": 0.409, "formation_energy_eV_per_atom": -0.629, "structure_is_from": "the Materials Project"}, {"formula": "Y", "share_of_atoms": 0.045}], "energy_above_that_mixture_meV_per_atom": 0}, "structure": {"cell": {"a": 3.456, "b": 15.829, "c": 9.361}, "sites": [["Y", "4c", 0, 0.2424, 0.25], ["Y", "8f", 0, 0.1054, 0.5602], ["Cr", "4c", 0, 0.0535, 0.25], ["B", "4c", 0, 0.4595, 0.25], ["B", "8f", 0, 0.2732, 0.5329], ["B", "8f", 0, 0.3694, 0.6512], ["B", "8f", 0, 0.4788, 0.5966]], "relaxed_in": "r²SCAN", "before_relaxation": {"source": "a calculated one from the Alexandria database", "space_group": "Cmcm", "cell": {"a": 3.446, "b": 15.846, "c": 9.364}, "sites": [["Y", "4c", 0, 0.2415, 0.25], ["Y", "8f", 0, 0.105, 0.5601], ["Cr", "4c", 0, 0.0534, 0.25], ["B", "4c", 0, 0.4598, 0.25], ["B", "8f", 0, 0.273, 0.5323], ["B", "8f", 0, 0.3691, 0.6514], ["B", "8f", 0, 0.4787, 0.5967]]}}, "notes_on_the_results": {"notes": ["The formation energy is relative to hcp Y (ferromagnetic in r²SCAN, unlike the real metal; the moments lower that metal by about 40 meV per Y atom), antiferromagnetic bcc Cr and α-rhombohedral B.", "The relaxed crystal is itself among the listed phases, one built by analogy with a form of Ho₃CrB₇."]}, "run_times": {"relaxation_and_ground_state": ["The learned potential PET-OMat, first guess at the structure, which DFT may not use (22 atoms): 16 s on 4 vCPUs (AMD EPYC).", "r²SCAN single point (22 atoms, 40 k-points, spin-polarised): 21 s on 4 vCPUs (AMD EPYC).", "r²SCAN single point, 21 runs: from 9 s (22 atoms, 240 k-points, light settings) to 2.4 min (88 atoms, 72 k-points, spin-polarised, light settings) on 16 vCPUs (AMD EPYC), summing to 15 min.", "r²SCAN relaxation, 2 runs (spin-polarised): 27 s (22 atoms, 192 k-points, 6 steps) and 32 s (44 atoms, 84 k-points, 4 steps) on 16 vCPUs (AMD EPYC).", "r²SCAN single point with band energies (44 atoms, 216 k-points, bands at 114 k-points, spin-polarised): 1.9 min on 16 vCPUs (AMD EPYC).", "Together these used 4.7 vCPU-hours."]}}